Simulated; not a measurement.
{"formula": "CaScBi2", "space_group": "R-3m", "property": "optical response and colour of a metal", "method": {"name": "r²SCAN+rVV10", "program": "dft", "known_error": "In our tests on 21 metals, its reflectance near 633 nm missed the measured one by 4 percentage points in the median, but by 19 to 28 in copper, TiN and AuAl₂, and in an earlier test by 38 in VN."}, "notes": ["The spectrum is that of independent particles, without local fields or spin–orbit coupling. The free electrons' damping isn't calculated, but taken as 0.1 eV. The transitions between bands are smeared by 0.1 eV, and their lifetimes, which would smooth peaks and dips, are left out.", "A reflectance is a flat surface's at normal incidence, and the colour is that of its mirror reflection in daylight. They and ε are means over polarisations. The film is free-standing and has that mean ε, and the sunlight is AM1.5G. The sphere is far smaller than the wavelength, and a value for a range is a mean over photon energy. The dip is the lowest clear local minimum from 390 to 750 nm, and its place is only rough.", "The lowest plasmon is taken as the first energy at which ε₁ rises through zero with an ε₂ under 2, or under 5 if that zero is sharp. The strongest peak of energy loss can lie far higher. Over 8 eV ε₁ often grazes zero, so the plasmon can be many eV wide, and another zero could have counted. Its energy hasn't been tested against measurement."], "values": {"unscreened_plasma_energy_of_free_electrons_eV": 3.39, "least_unscreened_plasma_energy_over_polarisations_eV": 2.61, "polarisation_of_plasmon_and_onset": "across c", "lowest_plasmon_eV": 14.17, "interband_onset_eV": null, "reflectance_percent": {"450 nm": 30, "550 nm": 35, "633 nm": 40, "650 nm": 40}, "permittivity_at_633_nm": {"ε1": 2.5, "ε2": 11}, "dip_in_reflectance": {"wavelength_nm": 490, "reflectance_percent": 30}, "interband_ε2": {"0.5 eV": 9.0, "0.75 eV": 19, "1 eV": 17, "1.25 eV": 12, "1.5 eV": 13, "2 eV": 11, "3 eV": 8.2, "5 eV": 7.3}, "colour_CIELAB": {"L*": 66, "a*": 6, "b*": 7, "C*": 9}, "sunlight_absorbed_by_an_opaque_piece_percent": 58, "daylight_through_a_10_nm_film_percent": 46, "width_of_hyperbolic_range_eV": 0.0, "absorption_of_a_small_sphere_in_water_um2_per_um3": {"400 to 700 nm": 17, "700 to 1350 nm": 9.0}, "mean_interband_ε2_from_800_to_2500_nm": 15}, "structure": {"cell": {"a": 4.324, "c": 22.223}, "sites": [["Ca", "3a", 0, 0, 0], ["Sc", "3b", 0, 0, 0.5], ["Bi", "6c", 0, 0, 0.2415]], "relaxed_in": "r²SCAN+rVV10", "starting_structure": "a calculated one from the Alexandria database"}, "ground_state": {"method": "r²SCAN+rVV10", "program": "dft", "energy_above_hull_meV_per_atom": 71, "magnetic_order": "none"}, "notes_on_the_results": {"notes": ["The free electrons' plasma energy is 3.39 eV (3.7 across c and 2.6 along c). The plasmon is given for light polarised across c, where the crystal conducts best. That polarisation's ε₁ first rises through zero at 1.24 eV, but with an ε₂ of 13 that is too damped to count as a plasmon. The lowest zero that is sharp, or has little loss, is the plasmon at 14.17 eV.", "Up to 8 eV, the mean ε₂ of the transitions between bands has local peaks of 19 at 0.8 eV, 14 at 3.9 eV and 8.1 at 6.3 eV. For light polarised across c, the ε₂ of the transitions between bands is already over 1 at 0.3 eV, the lowest energy that is looked at, so no onset is given. A clear window, in which it stays under 1 just above the plasmon, is looked for only where the plasmon lies under 5 eV.", "At 633 nm, depending on the polarisation, it reflects 42% across c and 38% along c, a contrast of 4 points.", "Between 0.5 and 5 eV, a small sphere of it in water absorbs with its most prominent peak at 2.28 eV, where its cross-section for each volume is 21 μm² per μm³ and ε is 0.59 + 7.8i for the polarisation that absorbs most. By 5 eV that cross-section has risen further, to 66. The sphere's plasmon needs ε₁ near −3.5 and a small ε₂.", "From 0.49 eV to 1.23 eV, ε₁ is negative for one polarisation and positive for another, and that is the widest of several such stretches. But to count as hyperbolic it has to be larger in size than ε₂ in both, and no such range is 0.05 eV wide. Within that stretch it comes nearest at 0.60 eV, where ε is −15 + 19i across c and 11 + 16i along c."]}, "run_times": {"this_property": ["r²SCAN+rVV10 single point with independent-particle optics (4 atoms, 500 k-points, 69 bands, k·p interpolation between the k-points): 78 s on 4 vCPUs (Intel Xeon)."]}}